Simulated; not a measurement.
{"formula": "HfTa4Mo5", "space_group": "P4/mmm", "property": "plasma frequency and Fermi velocity", "method": {"name": "r²SCAN", "program": "The DFT code and BoltzTraP2 26.3.1", "known_error": "In our tests on 28 metals, its plasma frequencies missed the measured ones by 13% in the median and were mostly too high, most of all in the magnets Fe and FeSn, at 1.7 and 2.6 times the measured."}, "notes": ["BoltzTraP2 interpolated the bands from 1965 irreducible k-points. The sums over the Fermi surface are at 300 K, without spin–orbit coupling. The plasma frequency is Drude's, unscreened. All electrons are taken to have one mean free path λ, which isn't calculated. Correlations that make electrons heavier are left out."], "values": {"plasma_frequency_eV": 6.7, "rms_fermi_velocity_1e5_m_per_s": 5.74, "resistivity_times_mean_free_path_1e-16_ohm_m2": 7.11, "lowest_plasma_frequency_eV": 5.51, "highest_plasma_frequency_eV": 7.22, "resistivity_times_mean_free_path_along_best_axis_1e-16_ohm_m2": 6.1, "resistivity_times_mean_free_path_along_worst_axis_1e-16_ohm_m2": 10.6}, "structure": {"cell": {"a": 3.228, "c": 16.241}, "sites": [["Hf", "1a", 0, 0, 0], ["Ta", "2g", 0, 0, 0.2031], ["Ta", "2g", 0, 0, 0.4014], ["Mo", "1d", 0.5, 0.5, 0.5], ["Mo", "2h", 0.5, 0.5, 0.107], ["Mo", "2h", 0.5, 0.5, 0.3026]], "relaxed_in": "r²SCAN", "starting_structure": "a calculated one from the Alexandria database"}, "ground_state": {"method": "r²SCAN", "program": "dft", "energy_above_hull_meV_per_atom": 41, "magnetic_order": "none"}, "notes_on_the_results": {"notes": ["The plasma frequency is 7.22 eV in the ab plane and 5.51 along c, with a root mean square of 6.70. On their own k-mesh, these sums have 0.88 states per eV and atom at the Fermi level.", "The resistivity times λ is 6.10 × 10⁻¹⁶ Ω m² in the ab plane and 10.6 along c, with a harmonic mean of 7.11."]}, "run_times": {"this_property": ["r²SCAN single point with band energies (10 atoms, 288 k-points, bands at 56 k-points): 17 s on 4 vCPUs (AMD EPYC).", "r²SCAN single point with band energies, 9 runs (10 atoms, 288 k-points): from 12 s (bands at 132 k-points) to 30 s (bands at 983 k-points) on 16 vCPUs (AMD EPYC), summing to 3.0 min.", "BoltzTraP2, band interpolation and Boltzmann transport, 5 runs (10 atoms, 15 bands): from 6 s (132 irreducible k-points) to 30 s (1,965 irreducible k-points) on 4 vCPUs (AMD EPYC), summing to 65 s.", "Together these used 54 vCPU-minutes."]}}